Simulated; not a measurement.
{"film": "amorphous Ga–Zn oxide (Ga:Zn = 2:1)", "defect": "one H in an oxygen vacancy", "series": "Single H atoms in oxygen vacancies in amorphous Ga–Zn oxide (Ga:Zn = 2:1), from site to site", "method": "Plane-wave PAW DFT in our DFT code, at the one k-point (¼, ¼, ¼) and at the film's own fixed lattice. r²SCAN found the structures, with the middle of a smooth cutoff at 330 eV in the searches and then at 540 eV. HSE06, DD-PBE0 and HISS are single points at those structures, at 510 eV. DD-PBE0 has 1/ε∞ = 0.313 of exact exchange, by the film's calculated ε∞, and HISS is a double range-separated hybrid. An even number of electrons was relaxed without spin, and then tested for a lower magnetic state in r²SCAN, but in the hybrids only at saddles with a narrow gap. \"HSE06, relaxed\" is no single point, but has each structure converged again in HSE06. At each charge DFT relaxed starting structures about the site, and for a full shell that stayed there a learned potential proposed more. The lowest form at the site was taken, which needn't be the lowest in the cell. Where hops were searched, it then settled, step by step, into any lower minimum that it reaches with its electrons kept, either over less than 0.2 eV or, if that minimum is no hop away, by a way no higher than its lowest hop. Values are for the settled form unless they say otherwise. Only forms with the H on metal were searched, and a hydroxyl beside trapped electrons may lie lower. Further electrons count as the defect's if a metal within 4.2 Å of the H has a good share of them, so their trap may be a new bond beside it. Some starts at −1 moved metals or an O by 1 to 3 Å to make room for one, and how fast such a form arises is unknown. The learned potential followed up only the first round of those starts, and only where that gave a new or lower form. A formation energy has the Fermi level at the conduction edge, counts O from ½O₂ and H from ½H₂ at rest, and has Kumagai and Oba's correction for a charge's images. A level (q/q′) is the Fermi level at which those charges tie. Levels are counted from the same method's conduction edge in the perfect cell, with its atoms at rest, so a negative one is in the gap and a positive one in the band. That edge is at Γ, from a 2×2×2 mesh. Electrons that spread over more than a quarter of the atoms are the band's, and give no value. Atoms' shares and charges, lengths and harmonic wavenumbers are r²SCAN's. A free energy adds the ideal gas and three modes for each atom that comes or goes, and no other change in the film's vibrations or edges. To see whether the glass itself had relaxed, each full shell's form was undone, with any missing O put back in the best of up to 25 holes. A form one hop away wasn't, and may include such a gain. It's the end of one of the lowest few hops, and others may end lower. In, Ga and Zn count as bonded to O within 2.65, 2.35 and 2.5 Å, and to H within 2.45, 2.2 and 2.25. A bond to O is broken or made if it passes that by 0.15 Å on both sides. Coordinates are in Å from the O, the vacant site, the H or the middle of two H.", "film's_making": "The film is modelled by 8 cubic, periodic and stoichiometric cells of 168 atoms, with no surface and no hydrogen of their own. A learned potential cooled each from a melt, at 10 K/ps from 1,900 to 700 K, at no pressure. r²SCAN relaxed the cells to zero pressure, though a cube keeps a shear stress of about 1 GPa, and aged them: it put a vacancy (neutral, and +2) or a proton at each O, or a hydride beside each metal atom, relaxed, undid that and relaxed again, and kept any form that was over 0.04 eV lower with no O–O or metal–metal bond. A wider search can still find lower ones. A sputtered or ALD film isn't made so, and its structure may differ.", "known_errors": "At 34 sites r²SCAN's search was repeated with twice the effort and another seed. Of their 60 forms, 49 kept their energy within 0.05 eV. Seven came out lower, by up to 0.4 eV (about 30% of r²SCAN's gap), and four higher, by up to 0.75. Forms in five compositions were relaxed again in cells eight times as large, in r²SCAN at the lower cutoff and with no new search. Some bare vacancies then gave their electrons to the band, and fell by 0.4 to 1.5 eV (30% of r²SCAN's gap or more), so the small cell can hold forms that a film wouldn't. They were all three neutral ones whose filled level lay within 0.3 eV of the conduction edge, three of 13 from there to 0.7, and seven of nine at +1 within 0.6, but none of 13 deeper forms. With electrons kept at the defect, 39 levels moved by 0.05 eV (root mean square; 4% of that gap), and 81 formation energies by 0.06, but 20 others, in which more than five atoms move over 0.5 Å, by 0.18 (15%). At the same structures, 16 r²SCAN levels differed in VASP by 0.04 eV, and 40 formation energies by 0.07 (root mean squares; 3 and 5% of the gap). From each method's conduction edge, 29 levels lay on average 0.57 eV higher in r²SCAN than in the RPA with G₀W₀'s edge, and 0.40 higher in HSE06 (19 and 14% of G₀W₀'s gap). DD-PBE0's and HISS's differed from the RPA's by 2 and 5% of it (root mean squares), though their gaps are 17% wider. Those tests were made before starts that rearrange the film were added at −1. With about twice the starts, that form's energy then stayed within 0.05 eV at 11 of 16 sites, fell at two, by up to 0.7 eV (about half of r²SCAN's gap), and rose at three, by up to 0.5. In cells eight times as large, 20 forms with two electrons trapped beside one H were relaxed again too. Five of the nine whose filled level lay over r²SCAN's conduction edge or within 0.3 eV of it gave them to the band, but none of 11 deeper ones. With their electrons kept, their levels moved by 0.05 eV (root mean square; 3% of r²SCAN's gap). ", "lab_check": "We found no measured thermodynamic level or formation energy of this defect in an amorphous film, so those and their trends with composition are unchecked. In crystalline ZnO, r²SCAN makes H on an O site a shallow donor, as is observed. Five of hydrogen's harmonic wavenumbers in crystalline ZnO and In₂O₃ were 5.3% from measured ones in r²SCAN (root mean square, with the stretches' anharmonicity taken out), which just misses our bar of 5%. This defect's two were 8% low and 5% high. HSE06's gap of amorphous InGaZnO₄ is 21% under measured ones, and DD-PBE0's and HISS's are 8 to 9% over.", "cell": {"atoms": "Ga48 Zn24 O96", "side_Å": 12.83, "film's_density_g/cm³": 5.08}, "site": "cell 1, site 127 (Ga2Zn), an O that was chosen at random, apart from its cell's others", "that_O_in_the_perfect_film": {"its_metals_(and_how_many_O_each_has)": "Ga at 1.81 Å (4 O), Ga at 1.88 Å (4 O), Zn at 1.99 Å (4 O)", "Bader_charge_e": -1.31, "electron's_potential_energy_over_the_mean_at_O_eV": 0.13, "atoms_within_3.5_Å_xyz": "O 0.00 0.00 0.00; Ga -1.36 0.19 1.18; Ga 1.35 1.30 -0.18; Zn 1.00 -1.31 -1.11; O 2.26 0.19 -1.30; O -1.75 2.03 0.98; O 0.42 2.69 -1.06; O 1.33 -1.52 2.22; O -2.97 -0.55 0.62; O -1.66 -1.95 -1.71; O -0.89 0.28 2.94; Zn -1.13 1.90 -2.18; Ga -2.91 -0.67 -1.24; O -2.69 1.10 -1.50; O 1.75 -2.85 -0.27; O 2.25 2.22 1.16"}, "cell's_gap_eV": {"r²SCAN": 2.09, "HSE06": 3.31, "DD-PBE0": 4.66, "HISS": 4.27, "HSE06, relaxed": 3.34}, "calculated_static_permittivity_in_the_correction": 10.4, "charges": [{"charge": "+1", "starting_structures": "28", "hydrogen_is": "H on metal", "hydrogen": [{"nearest_O_Å": 2.61, "its_metals": "Ga at 1.57 Å (3 O), Zn at 1.88 Å (4 O)", "Bader_charge_e": -0.42}], "from_the_chosen_site_Å": 0.6, "film's_change": {"furthest_move": "Ga by 0.65 Å", "move_over_0.5_Å": "1 Ga and 1 O", "bonds_broken": "1 Ga–O", "bonds_made": "2 Ga–O and 1 Zn–O"}, "atoms_within_3.5_Å_xyz": "H 0.00 0.00 0.00; Ga -1.06 0.57 1.01; Zn 0.99 -0.92 -1.30; O -1.20 -1.40 -1.85; O 2.25 0.51 -1.24; O 1.56 -0.98 2.02; O -1.33 2.43 0.77; O -2.82 0.12 0.54; O -0.63 0.76 2.77; O -1.13 -2.55 1.00; Ga 2.13 2.14 -0.53; O 1.91 -2.36 -0.45; Ga -2.76 -0.40 -1.29; Ga 0.39 -2.43 2.03; O -2.39 1.40 -1.63; Ga -1.74 -2.86 -0.67; Zn -0.94 2.24 -2.44; O 0.76 3.13 -1.29", "H's_wavenumbers_cm⁻¹": [1891, 680, 584], "formation_energy_eV": {"r²SCAN": 3.92, "HSE06": 4.08, "DD-PBE0": 4.7, "HISS": 4.76, "HSE06, relaxed": 4.09}, "of_which_the_images'_correction_in_r²SCAN_eV": 0.12, "to_add_for_a_free_energy_eV": {"for its O, against 0.2 bar of O₂": {"100 °C": -0.39}, "for its H, against 0.05 bar of H₂": {"100 °C": 0.31}, "note": "Those two gases can't be in equilibrium together. In H₂, water sets a far lower potential for O, which wasn't calculated."}}, {"charge": "0", "starting_structures": "10, of which 3 gave electrons to the conduction band", "hydrogen_is": "H on metal", "hydrogen": [{"nearest_O_Å": 2.548, "its_metals": "Ga at 1.62 Å (3 O), Zn at 1.88 Å (3 O)", "Bader_charge_e": -0.43}], "trapped_electrons": {"of_the_highest_filled_level": "Ga with 3 O has 36% (and gains 0.50 e)"}, "from_the_chosen_site_Å": 0.82, "film's_change": {"furthest_move": "O by 0.39 Å"}, "trapped_electrons'_Kohn–Sham_level_eV": {"r²SCAN": -0.25, "HSE06": -0.81, "DD-PBE0": -1.97, "HISS": -1.39, "HSE06, relaxed": -0.86}, "formation_energy_eV": {"r²SCAN": 4.56, "HSE06": 4.49, "DD-PBE0": 4.58, "HISS": 4.83, "HSE06, relaxed": 4.49}}, {"charge": "−1", "starting_structures": "60, of which 18 gave electrons to the conduction band, 4 trapped their charge elsewhere in the film and 6 went to another place or bonding", "hydrogen_is": "H on metal", "hydrogen": [{"nearest_O_Å": 2.376, "its_metals": "Ga at 1.57 Å (3 O)", "Bader_charge_e": -0.45}], "trapped_electrons": {"of_the_highest_filled_level": "Ga with 3 O has 27% (and gains 0.86 e), Zn with 3 O has 19% (and gains 0.34 e)", "closest_of_those_metals": "Ga–Zn at 2.63 Å, against 3.62 in the perfect film"}, "from_the_chosen_site_Å": 1.99, "film's_change": {"furthest_move": "Zn by 0.54 Å", "move_over_0.5_Å": "1 Zn"}, "atoms_within_3.5_Å_xyz": "H 0.00 0.00 0.00; Ga 0.76 0.36 -1.32; Ga -1.46 0.85 1.41; Ga -1.75 -1.21 -0.62; O -1.71 -1.03 1.29; O 1.88 1.48 -0.38; O -2.26 0.75 -0.63; O 0.67 -2.64 0.74; O -0.92 2.57 0.71; O 1.38 -0.93 -2.42; O -0.19 1.51 -2.53; Zn -1.36 2.48 -1.16; Zn 1.00 2.78 0.80; O -0.37 1.09 2.99; Zn 1.34 -1.78 2.33; Zn -0.05 -2.29 -2.30; O 2.33 -0.17 2.60", "H's_wavenumbers_cm⁻¹": [1875, 834, 666], "trapped_electrons'_Kohn–Sham_level_eV": {"r²SCAN": -0.81, "HSE06": -1.51, "DD-PBE0": -2.67, "HISS": -2.11, "HSE06, relaxed": -1.5}, "formation_energy_eV": {"r²SCAN": 4.65, "HSE06": 4.28, "DD-PBE0": 3.86, "HISS": 4.37, "HSE06, relaxed": 4.25}, "of_which_the_images'_correction_in_r²SCAN_eV": 0.12, "to_add_for_a_free_energy_eV": {"for its O, against 0.2 bar of O₂": {"100 °C": -0.39}, "for its H, against 0.05 bar of H₂": {"100 °C": 0.32}, "note": "Those two gases can't be in equilibrium together. In H₂, water sets a far lower potential for O, which wasn't calculated."}}], "level_(+1/−1)_from_the_conduction_edge_eV": {"r²SCAN": 0.37, "HSE06": 0.1, "DD-PBE0": -0.42, "HISS": -0.2, "HSE06, relaxed": 0.08}, "stable_charge_at_the_conduction_edge,_before_any_hop": {"r²SCAN": "+1", "HSE06": "+1", "DD-PBE0": "−1", "HISS": "−1", "HSE06, relaxed": "+1"}, "those_methods_agree_on_it": false, "formation_energy_of_this_site's_vacancy_with_no_H,_before_any_settling_elsewhere,_by_charge_eV": {"+2": {"r²SCAN": 3.59, "HSE06": 3.89, "DD-PBE0": 5.06, "HISS": 4.87, "HSE06, relaxed": 3.93}, "0": {"r²SCAN": 3.88, "HSE06": 3.7, "DD-PBE0": 3.81, "HISS": 4.06, "HSE06, relaxed": 3.69}}, "energy_of_filling_it_from_H₂,_for_each_H,_with_electrons_at_the_conduction_edge_eV": {"from charge 0 to +1": {"r²SCAN": 0.04, "HSE06": 0.37, "DD-PBE0": 0.89, "HISS": 0.7, "HSE06, relaxed": 0.41}, "from charge +2 to +1": {"r²SCAN": 0.33, "HSE06": 0.19, "DD-PBE0": -0.36, "HISS": -0.11, "HSE06, relaxed": 0.17}}, "notes": ["At charge 0, in r²SCAN, the highest filled level lies over the conduction edge or within 0.6 eV of it, so in a larger cell the band may take its electrons.", "At charge −1, a start in which the vacancy or its H went to another place or bonding lay 0.6 eV lower in the search."], "note_on_the_runs": "A run of rough relaxations has up to four, with the time of all and the steps of the longest.", "run_times": ["rough r²SCAN relaxations of a search, in our DFT code, 37 runs (168 atoms): 108 to 1,282 s each on 4 vCPUs (AMD EPYC, Intel Xeon).", "relaxations with a learned potential, and not DFT, 2 runs (168 atoms): 6 s each on one shared H100.", "r²SCAN relaxation and single point, in our DFT code, 3 runs (168 atoms): 199 to 295 s each on 8 vCPUs (AMD EPYC, Intel Xeon).", "single points in HSE06, DD-PBE0, HISS, with the search for lower states, in our DFT code, 3 runs (168 atoms): 46 to 96 s each on one H100.", "HSE06 relaxation and single point, in our DFT code, 3 runs (168 atoms): 25 to 60 s each on one H100.", "r²SCAN force constants by finite differences, in our DFT code, 3 runs (168 atoms): 211 to 360 s each on 8 vCPUs (AMD EPYC, Intel Xeon).", "the molecule O₂ in each method, in our DFT code (2 atoms): 43 s on one H200.", "the molecule H₂ in each method, in our DFT code (2 atoms): 56 s on one H200.", "rough r²SCAN relaxations of a search, in our DFT code (168 atoms): 7 s on one H200.", "r²SCAN relaxation and single point, in our DFT code (168 atoms): 11 s on one H200.", "single points in HSE06, DD-PBE0, HISS, with the search for lower states, in our DFT code (168 atoms): 36 s on one H200.", "HSE06 relaxation and single point, in our DFT code (168 atoms): 18 s on one H200.", "single points in r²SCAN, HSE06, DD-PBE0, HISS, with the search for lower states, in our DFT code (168 atoms): 130 s on one H200.", "single points in HSE06, with the search for lower states, in our DFT code (168 atoms): 34 s on one H200."]}